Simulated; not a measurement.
{"formula": "RbI", "space_group": "Fm-3m", "property": "the electronic permittivity and Born charges in a chosen functional, on the same structure", "method": {"name": "the electrons' response, starting from the crystal as relaxed in r²SCAN+rVV10", "program": "our DFT code", "settings": {"functional": "hse06"}, "run_in": "HSE06", "as_run": ["Our DFT code calculated the response to a field by perturbation theory in HSE06, on the structure from r²SCAN+rVV10."], "by_quantity": ["birefringence: HSE06, on the structure from r²SCAN+rVV10, of the electrons alone, at long wavelengths; in size", "electronic permittivity: HSE06, on the structure from r²SCAN+rVV10", "refractive index: HSE06, on the structure from r²SCAN+rVV10, of the electrons alone, at long wavelengths"], "in_general": "Perturbation theory in the chosen functional, with no U, gives the electrons' response to a uniform field, with local fields and exchange and correlation. The structure and magnetic order stay the ground state's, so a difference between functionals is the electrons' alone. Against about 20 crystals' measurements, the mean permittivity in PBEsol was typically 10% high, in r²SCAN 4% high and in HSE06 2% off, more at narrow gaps. Our DFT code, or in a repeat VASP, gives the permittivity and the Born charges, and our own scripts impose the crystal's symmetry and the charges' sum rule, and take square roots for the indices."}, "notes": ["Our DFT code calculated the response to a field by perturbation theory in HSE06, on the structure from r²SCAN+rVV10."], "values": {"electronic_permittivity_in_HSE06": 2.68, "refractive_index_in_HSE06": 1.636, "birefringence_in_HSE06": 0}, "structure": {"cell": {"a": 7.303}, "sites": [["Rb", "4a", 0, 0, 0], ["I", "4b", 0.5, 0.5, 0.5]], "relaxed_in": "r²SCAN+rVV10", "starting_structure": "a measured one from the Crystallography Open Database"}, "notes_on_the_results": {"notes": ["Electronic permittivity ε∞, with the ions held: 2.68. Well below the gap and above the vibrations, the mean gives a refractive index of 1.636.", "Born charges in e, as means over directions: Rb +1.15, I −1.15."]}, "run_times": {"this_calculation": ["Our DFT code, HSE06 single point (2 atoms, 3×3×3 k-mesh): 3 s on 16 vCPUs (Intel Xeon).", "Our DFT code, HSE06 DFPT permittivity and Born charges with their ground state (2 atoms, 3×3×3 k-mesh, 4×4×4 k-mesh for the field's response in a reduced basis, 3×3×3 k-mesh for the exact exchange in that response): 42 s on 16 vCPUs (Intel Xeon).", "Together these used 12 vCPU-minutes."]}}